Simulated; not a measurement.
{"formula": "Ba2Sn2Sb2As", "space_group": "C2/m", "property": "optical response and colour of a metal", "method": {"name": "r²SCAN+rVV10", "program": "dft", "known_error": "In our tests on 21 metals, its reflectance near 633 nm missed the measured one by 4 percentage points in the median, but by 19 to 28 in copper, TiN and AuAl₂, and in an earlier test by 38 in VN."}, "notes": ["The spectrum is that of independent particles, without local fields or spin–orbit coupling. The free electrons' damping isn't calculated, but taken as 0.1 eV. The transitions between bands are smeared by 0.1 eV, and their lifetimes, which would smooth peaks and dips, are left out.", "A reflectance is a flat surface's at normal incidence, and the colour is that of its mirror reflection in daylight. They and ε are means over polarisations. The film is free-standing and has that mean ε, and the sunlight is AM1.5G. The sphere is far smaller than the wavelength, and a value for a range is a mean over photon energy. The dip is the lowest clear local minimum from 390 to 750 nm, and its place is only rough.", "The lowest plasmon is taken as the first energy at which ε₁ rises through zero with an ε₂ under 2, or under 5 if that zero is sharp. The strongest peak of energy loss can lie far higher. Over 8 eV ε₁ often grazes zero, so the plasmon can be many eV wide, and another zero could have counted. Its energy hasn't been tested against measurement."], "caution": "The crystal's structure or ground state is in some doubt; see the notes after the results.", "structure": {"cell": {"a": 13.2, "b": 4.241, "c": 9.568, "beta": 118.53}, "sites": [["Ba", "4i", 0.4537, 0, 0.7112], ["Sn", "4i", 0.2303, 0, 0.1198], ["Sb", "4i", 0.1661, 0, 0.647], ["As", "2a", 0, 0, 0]], "relaxed_in": "r²SCAN+rVV10", "starting_structure": "a calculated one from the Alexandria database"}, "values": {"unscreened_plasma_energy_of_free_electrons_eV": 2.25, "least_unscreened_plasma_energy_over_polarisations_eV": 1.36, "polarisation_of_plasmon_and_onset": "in the direction in which the crystal conducts best", "lowest_plasmon_eV": 11.47, "interband_onset_eV": null, "reflectance_percent": {"450 nm": 50, "550 nm": 42, "633 nm": 39, "650 nm": 40}, "permittivity_at_633_nm": {"ε1": 8.6, "ε2": 11}, "dip_in_reflectance": {"wavelength_nm": 620, "reflectance_percent": 39}, "interband_ε2": {"0.5 eV": 13, "0.75 eV": 9.6, "1 eV": 14, "1.25 eV": 13, "1.5 eV": 15, "2 eV": 11, "3 eV": 17, "5 eV": 6.9}, "colour_CIELAB": {"L*": 71, "a*": 0, "b*": -8, "C*": 8}, "sunlight_absorbed_by_an_opaque_piece_percent": 57, "daylight_through_a_10_nm_film_percent": 32, "width_of_hyperbolic_range_eV": 0.0, "absorption_of_a_small_sphere_in_water_um2_per_um3": {"400 to 700 nm": 11, "700 to 1350 nm": 4.7}, "mean_interband_ε2_from_800_to_2500_nm": 13}, "ground_state": {"method": "r²SCAN+rVV10", "program": "dft", "energy_above_hull_meV_per_atom": 68, "magnetic_order": "none"}, "notes_on_the_results": {"notes": ["The free electrons' plasma energy is 2.25 eV (3.0 along b, 2.1 nearly perpendicular to the bc plane and 1.4 at 5° from c). The plasmon is given for light polarised in the direction in which the crystal conducts best. That polarisation's ε₁ first rises through zero at 0.72 eV, but with an ε₂ of 12 that is too damped to count as a plasmon. The lowest zero that is sharp, or has little loss, is the plasmon at 11.47 eV.", "Up to 8 eV, the mean ε₂ of the transitions between bands has local peaks of 16 at 1.5 eV and 20 at 2.7 eV. For light polarised in the direction in which the crystal conducts best, the ε₂ of the transitions between bands is already over 1 at 0.3 eV, the lowest energy that is looked at, so no onset is given. A clear window, in which it stays under 1 just above the plasmon, is looked for only where the plasmon lies under 5 eV.", "At 633 nm, by axis, ε is 3.0 + 12i nearly perpendicular to the bc plane, 10 + 4.5i at 7° from c and 12 + 16i along b. Depending on the polarisation, the reflectance runs from 30 to 45%, a contrast of 14 points by the unrounded values.", "The absorption of a small sphere of it in water has no strong, clear peak between 0.5 and 5 eV, but rises to 78 μm² per μm³ by 5 eV. The sphere's plasmon needs ε₁ near −3.5 and a small ε₂.", "From 2.87 eV to 4.23 eV, ε₁ is negative for one polarisation and positive for another, and that is the widest of several such stretches. But to count as hyperbolic it has to be larger in size than ε₂ in both, and no such range is 0.05 eV wide. Within that stretch it comes nearest at 3.40 eV, where ε is −5.3 + 16i nearly perpendicular to the ab plane and 4.2 + 12i at 6° from a.", "The remaining notes are on the crystal's structure and ground state.", "The crystal's relaxation moved far from the starting structure."]}, "run_times": {"this_property": ["r²SCAN+rVV10 single point with independent-particle optics (7 atoms, 288 k-points, 120 bands, k·p interpolation between the k-points): 54 s on 16 vCPUs (AMD EPYC)."]}}